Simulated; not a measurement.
{"formula": "Ag3Au", "space_group": "Pmmn", "property": "Mössbauer parameters", "of": {"nucleus": "197Au"}, "method": {"name": "r²SCAN", "program": "dft", "known_error": "Those of linear gold(I) were 11 to 38% too small, and those of square-planar gold(III) up to 1.9 mm/s off, most of all where the measured one is near zero."}, "notes": ["Spin–orbit coupling is left out, which can move the gradients at and beside Au. In our tests it moved some heavy elements' by next to nothing, and Bi's in Bi₂Se₃ by over half."], "structure": {"origin_choice": 2, "cell": {"a": 4.774, "b": 5.811, "c": 5.013}, "sites": [["Ag", "2a", 0.25, 0.25, 0.1653], ["Ag", "4e", 0.25, 0.5003, 0.6681], ["Au", "2b", 0.25, 0.75, 0.1717]], "relaxed_in": "r²SCAN", "starting_structure": "a calculated one from the Open Quantum Materials Database"}, "values": {"sites": {"Au": {"isomer_shift_mm_per_s": null, "quadrupole_splitting_mm_per_s": -0.05}}}, "ground_state": {"method": "r²SCAN", "program": "dft", "energy_above_hull_meV_per_atom": 8, "magnetic_order": "none"}, "notes_on_the_results": {"notes": ["The parameters are for atoms at rest. Velocities are for the γ ray of 77.3 keV. The splitting has the sign of eQVzz, for the ground level's tabulated quadrupole moment Q of +547 mb (Stone, IAEA, INDC(NDS)-0833, 2021).", "At Au the isomer shift comes out as +1.47 mm/s.", "At Au, a coarser mesh of k-points changes the quadrupole splitting by 0.03 mm/s.", "So its gradient, in 10²¹ V/m², isn't given as a value: Vzz = −0.44 along b (towards a neighbouring Ag) and η = 0.02.", "By Löwdin's projections in the DFT code, Au's d orbitals hold 9.81 electrons, and dxy + dx²−y² − (dxz + dyz)/2 − dz² is 0.00, with z along the axis of Vzz. These counts move charge from anions to cations, so they compare only between sites with like neighbours, and to about 0.03 electron. A positive imbalance makes Vzz more positive, but uneven p orbitals, which aren't counted, often outweigh it.", "The isomer shift is against a source in Pt, from the density at the nucleus by a straight line that is fitted to the measured shifts of 12 sites. It misses those by nearly a fifth of their range, so the shift isn't given as a value.", "The remaining notes are on the crystal's structure and ground state.", "The crystal lies 8 meV per atom above another structure of this formula, one from the Materials Project in space group Pm-3m."]}, "run_times": {"this_property": ["r²SCAN single point with electric field gradients (8 atoms, 2,860 k-points): 1.9 min on 4 vCPUs (Intel Xeon).", "r²SCAN single point with electric field gradients on a coarser k-mesh as a check (8 atoms, 1,296 k-points): 62 s on 4 vCPUs (Intel Xeon).", "r²SCAN single point (8 atoms, 588 k-points): 77 s on 4 vCPUs (Intel Xeon).", "Together these used 17 vCPU-minutes."]}}